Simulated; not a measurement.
{"property": "core-level binding energies and their shifts (XPS)", "surface": "AlN(10-10), with one NH₂ on each top Al and one H on each top N", "species": "What this step leaves on the surface.", "step": "First ligand exchange, on AlN(10-10), with one NH₂ on each top Al and one H on each top N: AlMe₂Cl monomer binds at N–H and loses Me as CH₄", "equation": "N–H* + AlMe₂Cl → N–AlMeCl* + CH₄", "notation": "A star marks what is bound to the surface. Me is methyl. AlMe₂Cl arrives as a monomer. Such compounds can form dimers or chains, and the energies leave out what it takes to part those.", "molecules": ["AlMe₂Cl, chlorodimethylaluminium (DMAC)", "CH₄, methane"], "structure_from": "r²SCAN+rVV10 in our DFT code relaxed it, after a search with a learned potential. In that functional the step's energy is -2.87 eV, where a negative one is downhill. That doesn't show that the step occurs, and the product may have lower forms.", "series": ["Core levels after a step on several surfaces: AlMe₂Cl monomer binds at X–H and loses Me as CH₄, changing the surface", "Core levels after a step on AlN(10-10), with one NH₂ on each top Al and one H on each top N: a precursor of Al binds at N–H and loses Me as CH₄, changing the rest of the precursor", "Core levels after a step on AlN(10-10), with one NH₂ on each top Al and one H on each top N: AlMe₂Cl monomer loses one Me after another, the first as it arrives from the gas, changing the number of ligands already lost"], "slab": "The slab was cut from the bulk crystal, with 4 bilayers and the same ending on its back. That and the lowest 2 bilayers are held. The best arrangements from annealing with the learned potential PET-MAD-S were at most 0.01 eV lower in DFT. Here its cell has 49 Al, 60 N, 38 H, C and Cl in all, on 0.93 nm², which makes 1.08 of the added species per nm².", "definition": "A binding energy is the energy that takes one electron out of that atom's core shell, with the other electrons relaxed and the nuclei held, as in the main line of an X-ray photoelectron spectrum (XPS). It counts from the clean face's vacuum level, with the substrate's own lines held where they are on the clean face, as spectra are aligned in practice. A measured spectrum counts from the sample's Fermi level, and so lies several eV lower, so it's the distances between the lines here, the substrate's included, that compare with one. A shift is this line less the other, so that a positive one is a higher binding energy. Its initial-state part is the change in the depth of the shell's Kohn–Sham level without a hole, and its final-state part is the rest, which is negative where the hole is better screened. Satellites, multiplets and vibrations are left out.", "method": "Plane-wave PAW DFT in VASP 6.6.1, in r²SCAN, HSE06 and PBEsol, all on that one structure, with a cutoff of 450 eV, real-space projectors, Gaussian smearing of 0.05 eV, the Γ point, and the Coulomb kernel cut off across the vacuum. The PAW files are Al_GW, N_GW, H, C and Cl_GW. Each energy is the difference of two self-consistent total energies, with and without the hole (ΔSCF). The hole is spherical and has no spin, and the rest of the core is frozen. The runs have no spin. The electron leaves the slab. Our own classical correction turns the thin slab, with a hole in every cell, into a thick solid with one hole. It treats the hole as a charge in a layered dielectric (after Komsa and Pasquarello, Phys. Rev. Lett. 110, 095505, 2013), whose permittivity is the slab's own answer to a field in r²SCAN. With a hole the bands' fillings are held, with few or no empty bands, so VASP's warnings of too few bands and of their order are expected. The energy is minimised until a step gains under 3 meV, or for at most 16 steps (twice, if those still gain over 30), in PBEsol from the ground state's orbitals, and then in each other functional from the last one's. That aims at the state which grows out of the ground state, though where the hole pulls an empty level down, electrons can drift into it. Charges are Bader's, from critic2, and count the hole's own. They're only a rough guide to a shift, since a hole makes its atom's basin swell, and the border between two atoms of one element moves easily. So a species' gain of Bader electrons overstates what the hole draws from the slab, most of all where its atom is bonded to the surface. A bond here is a distance within about 0.4 Å of the sum of two covalent radii. For H that is 0.3 Å, so a line's fragment may be named without an H that bridges to the surface.", "scale": "The calculation gives only differences, so each functional is made to match one measured line of each element, which no shift depends on: Al 2p3/2 at 72.7 eV from the Fermi level in aluminium (as given by Preobrajenski et al., 2021), with HSE06 made to match r²SCAN on AlCl3 gas instead; Cl 2p3/2 at 207.39 eV in HCl gas (as given by Beach, 1985); C 1s at 290.84 eV in CH4 gas (as given by Wang and Chong, 2025); N 1s at 405.52 eV in NH3 gas (as given by Jana and Herbert, 2023). ", "known_errors": "Our lab check was on OH, water and small molecules on oxides, half of them on TiO₂. r²SCAN missed 14 measured shifts between two lines of one element in one sample by 0.30 eV on average, or 11% of their mean size (HSE06 by 0.31 eV and PBEsol by 0.29 eV), and by 1.1 at most, and had the right sign in 14 of the 14 of 0.2 eV or more. It missed 4 distances between lines of unlike elements by 0.34 eV on average, or 0.16% (HSE06 by 0.26 eV and PBEsol by 0.53 eV), and by 0.5 at most. That met our own marks. It had no case like this one, with such a species on this sort of substrate, so these values' errors may be larger. The scale of Al is set in a metallic crystal, and carries over to other materials less well. On such scales r²SCAN's binding energies of gases were off from measurements by -0.1 to +0.1 eV for Sn, -1.2 to -0.3 eV for Ti, -1.1 to -0.3 eV for Cr, +0.3 to +0.4 eV for Fe and +0.2 to +0.9 eV for Co (at most 0.3%), and no other element was tested. A distance between such a line and another element's has that error too, and shifts between like compounds should be surer. On the molecules by which we chose the PAW files, r²SCAN's shifts differed on average from those of all-electron PySCF, whose whole core relaxes, by 0.15 eV for Al (6%; 6 molecules; 0.09 eV in the final-state part alone), 0.09 eV for Cl (3%; 7 molecules; 0.03 eV in the final-state part alone), 0.05 eV for C (1%; 10 molecules; 0.03 eV in the final-state part alone) and 0.04 eV for N (1%; 8 molecules; 0.02 eV in the final-state part alone). In tests on a few insulators and semiconductors, a line moved by 0.03 eV on average and 0.16 at most with the holes twice as far apart, at the same coverage (21 holes, in PBEsol); by 0.03 eV on average and 0.10 at most with a thicker slab (9 holes, in PBEsol); by 0.01 eV on average and 0.08 at most with a finer k-mesh (15 holes, in PBEsol); by 0.03 eV on average and 0.13 at most with a cutoff of 600 eV and exact projectors (9 holes, in r²SCAN). Between our thin slabs of one compound, the distance of the substrate's own lines from each other varies by up to about 0.4 eV (0.7 in SrTiO₃). No shift of a surface species from a free molecule was checked against measurements, and such a one also has the error of the face's vacuum level. The lines are for this coverage, and include the field of the species in the other cells. In three PBEsol tests outside metals, a quarter of the coverage moved a line by 0.14 to 0.37 eV, or 14 to 27% of the species' change to the vacuum level. A line also depends on its structure: bonds 0.02 Å shorter moved one molecule's Hf 4f by 0.22 eV.", "substrate": {"about": "Its own lines are of a hole on one atom near the clean slab's middle, which is only 6 Å under its outermost atoms, moved by their initial-state shifts to the mean of that element's atoms there.", "binding_energy_eV": {"Al 2p3/2": {"r²SCAN": 77.44, "HSE06": 77.36, "PBEsol": 77.21}, "N 1s": {"r²SCAN": 400.87, "HSE06": 400.94, "PBEsol": 400.94}}, "electronic_permittivity_in_the_slab's_middle_in_r²SCAN": 4.1, "change_of_the_vacuum_level_from_the_clean_face's_in_r²SCAN_eV": 0.53}, "lines": [{"line": "Al 2p3/2", "atom": "Al1", "which_is": "Al in CH3AlCl, bonded to C and Cl, and to 2 N of the surface", "atoms_like_it_with_itself": 1, "bond_lengths_ang": {"C": [1.97], "Cl": [2.2], "surface N": [1.91, 1.93]}, "height_over_the_clean_face's_outermost_heavy_atom_ang": 0.1, "binding_energy_eV": {"r²SCAN": 78.03, "HSE06": 77.97, "PBEsol": 77.81}, "shifts": [{"from": "the substrate's own line", "eV": {"r²SCAN": 0.59, "HSE06": 0.61, "PBEsol": 0.6}, "initial-state_part_in_r²SCAN_eV": 0.26, "final-state_part_in_r²SCAN_eV": 0.33}, {"from": "free AlMe2Cl's Al bonded to 2 C and Cl", "eV": {"r²SCAN": -2.42, "HSE06": -2.46, "PBEsol": -2.55}, "initial-state_part_in_r²SCAN_eV": -0.93, "final-state_part_in_r²SCAN_eV": -1.49}], "in_r²SCAN": {"bader_charge_without_and_with_the_hole_e": [2.36, 2.53], "species'_gain_of_bader_electrons_with_the_hole": 0.4, "correction_for_the_hole's_images_already_included_eV": 3.92}}, {"line": "Cl 2p3/2", "atom": "Cl2", "which_is": "Cl in CH3AlCl, bonded to Al", "atoms_like_it_with_itself": 1, "bond_lengths_ang": {"Al": [2.2]}, "hydrogen_bonds": ["accepted from N, 2.52 Å from the H", "accepted from N, 2.41 Å from the H", "accepted from N, 2.49 Å from the H"], "height_over_the_clean_face's_outermost_heavy_atom_ang": 1.3, "binding_energy_eV": {"r²SCAN": 203.27, "HSE06": 203.23, "PBEsol": 203.25}, "shifts": [{"from": "free AlMe2Cl's Cl bonded to Al", "eV": {"r²SCAN": -2.08, "HSE06": -2.09, "PBEsol": -2.12}, "initial-state_part_in_r²SCAN_eV": -0.77, "final-state_part_in_r²SCAN_eV": -1.31}], "in_r²SCAN": {"bader_charge_without_and_with_the_hole_e": [-0.82, -0.01], "species'_gain_of_bader_electrons_with_the_hole": 0.17, "correction_for_the_hole's_images_already_included_eV": 4.06}}, {"line": "C 1s", "atom": "C3", "which_is": "C in CH3AlCl, bonded to 3 H and Al", "atoms_like_it_with_itself": 1, "bond_lengths_ang": {"H": [1.09, 1.1, 1.1], "Al": [1.97]}, "height_over_the_clean_face's_outermost_heavy_atom_ang": 1.4, "binding_energy_eV": {"r²SCAN": 287.86, "HSE06": 287.9, "PBEsol": 287.9}, "shifts": [{"from": "free AlMe2Cl's C bonded to 3 H and Al", "eV": {"r²SCAN": -2.04, "HSE06": -2.05, "PBEsol": -2.09}, "initial-state_part_in_r²SCAN_eV": -0.79, "final-state_part_in_r²SCAN_eV": -1.25}], "in_r²SCAN": {"bader_charge_without_and_with_the_hole_e": [-0.68, -1.35], "species'_gain_of_bader_electrons_with_the_hole": 0.15, "correction_for_the_hole's_images_already_included_eV": 4.12}}, {"line": "N 1s", "atom": "N4", "which_is": "surface N bonded to 2 H and Al, and to Al of the species", "atoms_like_it_with_itself": 1, "bond_lengths_ang": {"H": [1.02, 1.03], "Al": [1.89], "species Al": [1.93]}, "hydrogen_bonds": ["donated to N, 2.12 Å from the H", "donated to N, 2.23 Å from the H"], "height_over_the_clean_face's_outermost_heavy_atom_ang": 0.0, "binding_energy_eV": {"r²SCAN": 402.77, "HSE06": 402.81, "PBEsol": 402.69}, "shifts": [{"from": "the substrate's own line", "eV": {"r²SCAN": 1.9, "HSE06": 1.87, "PBEsol": 1.75}, "initial-state_part_in_r²SCAN_eV": 0.87, "final-state_part_in_r²SCAN_eV": 1.03}], "in_r²SCAN": {"bader_charge_without_and_with_the_hole_e": [-1.77, -1.5], "correction_for_the_hole's_images_already_included_eV": 3.86}}, {"line": "N 1s", "atom": "N5", "which_is": "surface N bonded to 3 Al, and to Al of the species", "atoms_like_it_with_itself": 1, "bond_lengths_ang": {"Al": [1.89, 1.89, 1.91], "species Al": [1.91]}, "height_over_the_clean_face's_outermost_heavy_atom_ang": -1.7, "binding_energy_eV": {"r²SCAN": 401.07, "HSE06": 401.14, "PBEsol": 401.14}, "shifts": [{"from": "the substrate's own line", "eV": {"r²SCAN": 0.2, "HSE06": 0.2, "PBEsol": 0.19}, "initial-state_part_in_r²SCAN_eV": 0.12, "final-state_part_in_r²SCAN_eV": 0.08}], "in_r²SCAN": {"bader_charge_without_and_with_the_hole_e": [-2.41, -1.78], "correction_for_the_hole's_images_already_included_eV": 3.69}}], "agreement_of_the_functionals": {"shifts_whose_sign_they_agree_on": 6, "shifts_whose_sign_they_disagree_on": 0, "their_mean_span": "0.07 eV, or 4% of the shifts' mean size"}, "clean_face's_top_atoms'_binding_energies_in_r²SCAN_eV": ["N bonded to 2 H and Al, 0.0 Å deep: 401.86", "Al bonded to 4 N, 1.7 Å deep: 77.46", "N bonded to H and 3 Al, 1.8 Å deep: 401.85", "N bonded to 4 Al, 2.7 Å deep: 400.91", "Al bonded to 4 N, 2.7 Å deep: 77.59"], "structure": {"about": "In Å, with z along the outward normal. The atoms with lines are numbered, and the rest of the species and the slab's nearest atoms follow.", "cell_ang": [[10.556, 0.0, 0.0], [-4.685, 8.773, 0.0], [0.0, 0.0, 26.0]], "atoms": ["Al1 0.00 0.00 0.00", "Cl2 1.82 0.47 1.15", "C3 -1.07 -1.11 1.23", "N4 -0.83 1.73 -0.15", "N5 0.29 -0.46 -1.83", "H -1.59 -0.44 1.92", "H -0.39 -1.70 1.87", "H -1.80 -1.83 0.85", "H -1.72 1.72 0.35", "H -0.21 2.45 0.26", "Al -1.32 -0.66 -2.79", "Al 1.35 0.78 -2.79", "Al -1.15 2.25 -1.93", "Al 1.19 -2.14 -1.86", "H -2.60 -1.69 -1.01", "H 1.00 -2.67 0.61", "H -3.11 -0.09 0.42", "H 1.97 2.78 0.49", "H 3.72 -1.02 0.56", "H 2.91 1.23 -0.99", "H -0.45 -4.00 0.37", "N -1.23 -4.29 -0.21", "H -2.01 -4.56 0.37", "N -2.44 -1.95 -1.98", "N -3.61 0.62 -0.09", "N 1.58 3.53 -0.07", "N 0.50 2.46 -2.80", "N 1.61 -2.76 -0.19", "N -2.24 0.99 -2.80", "N 0.09 -3.37 -2.80", "H -2.27 4.28 -1.07", "N 2.82 -1.91 -2.80"]}, "run_times": ["the ground state of a slab in VASP, in PBEsol and then r²SCAN and then HSE06, with its answer to a field (149 atoms): 817 s on 16 vCPUs (AMD EPYC).", "a core hole of a slab in VASP, in PBEsol and then r²SCAN and then HSE06, 5 runs (149 atoms): 301 to 865 s each on 16 vCPUs (AMD EPYC, Intel Xeon)."]}